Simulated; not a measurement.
{"molecule": "Rh(SiH3)(CO)3", "what": "How tricarbonyl(silyl)rhodium ionises, takes up an electron and breaks into ions, in the gas", "formula": "C3H3O3RhSi", "ligands": {"SiH3": "silyl", "CO": "carbonyl"}, "about": "Each species is calculated as one molecule in vacuum, in its lowest form found. Molecules are chosen to fill series, and some have never been made.", "series": ["The ions of M(SiH3)(CO)3, in the gas", "The ions of Rh(CO)3X, in the gas", "The ions of Rh(SiH3)(CO)ₙ, in the gas", "Ions by the loss of SiH3 from M(SiH3)(CO)3, in the gas", "Ions by the loss of X from Rh(CO)3X, in the gas", "Ions by the loss of SiH3 from Rh(SiH3)(CO)ₙ, in the gas", "Ions by the loss of CO from M(SiH3)(CO)3, in the gas", "Ions by the loss of CO from Rh(CO)3X, in the gas", "Ions by the loss of CO from Rh(SiH3)(CO)ₙ, in the gas"], "method": {"program": "PySCF 2.15.1, with density fitting. Our own code converges most of its orbitals, by direct minimisation, moves the atoms, and does some of its sums in a faster order.", "structures": "Relaxed in ωB97X-D3(BJ) and def2-TZVP (def2-SVP on C and H past 12 atoms), with core potentials beyond Kr, and with diffuse s and p functions for an anion. Differences of its forces gave the harmonic vibrations. Hirshfeld's charges and spins rest on spherical, spin-restricted Hartree–Fock atoms in their ground configurations, with fractional fillings.", "search": "A neutral's shapes, conformers and spins were searched with the learned potential OrbMol-v2, and then with DFT. Each ion was relaxed in its likely spins, first in def2-SVP, from the neutral's structure, from forms that the potential proposed and, with up to 8 atoms, from stretched and bent ones. It's the lowest form that any start reached, even if its bonds changed. Other isomers weren't searched for, and may lie lower.", "energies": "Differences of single points on those structures, with all electrons and scalar relativity (X2C), in x2c-TZVPPall with diffuse s, p and d functions (on H, x2c-TZVPall with a diffuse s). Each electronic state is the lowest found in ωB97X-D3(BJ), and the other methods start from it. Open shells are unrestricted, and so is a singlet where that was found to lower it. The main method is ωB97M-V, whose VV10 term is added after convergence, and B2GP-PLYP is a double hybrid. Each species has the spin that is lowest in ωB97M-V, unless all three other functionals put another lower. PBE0, and r²SCAN more so, tend to spread a hole or an extra electron too widely, which makes such ions too stable. An anion counts only if it holds its electron, in ωB97M-V and at its own structure, since the energy of one that doesn't depends on the basis.", "CCSD(T)": "On BHandHLYP's determinant of the same state, in x2c-QZVPPall with diffuse s to f functions (on H, x2c-TZVPPall with diffuse s and p). The empty orbitals are cut to the natural ones with fillings over about 10⁻⁴, and MP2 adds the rest. The valence is correlated, with the outer core of groups 1 to 12 and the filled d shell of groups 13 and 14. It isn't extrapolated to a complete basis.", "shared_terms": "Every method's value includes the same spin–orbit shift, from two-component X2C with Boettger's screening, in a split-valence basis, with 30% exact and 70% non-collinear Slater exchange, whose spin part is scaled where a transition metal's spin would otherwise change. In tests that scaling itself lowered a state by up to 0.14 eV (2% of an ionisation energy), and which states had it isn't recorded. The shift can also miss much of a degenerate level's lowering, which matters most in small radicals of heavy metals. Adiabatic values and thresholds are for 0 K, with the same unscaled zero-point energies. Vertical ones have none. An affinity is positive where the anion lies below the neutral.", "neutrals_whose_search_was_refined_in_PBE0-D3(BJ)_in_dft": ["Rh(CO)3", "SiH3", "CO"]}, "checks_against_measurements": ["On 24 measured vertical ionisation energies of transition metals' compounds (d⁰ and d¹⁰ halides and oxides, metallocenes and two carbonyls), ωB97M-V is off by a mean of 0.22 eV (2.3%), which passes the limit of 5% that was set beforehand, as do its trends. It had no case like this one, so this counts as unchecked.", "On 23 measured adiabatic ionisation energies of transition metals' compounds (small oxides, carbonyls, Cp compounds and three monofluorides), ωB97M-V is off by a mean of 0.22 eV (2.9%), which passes the limit of 5% that was set beforehand, as do its trends. It had no case like this one, so this counts as unchecked.", "On 36 measured adiabatic electron affinities of transition metals' compounds (mostly oxides and carbonyls, with only two halides), ωB97M-V is off by a mean of 0.20 eV (9.8%), which passes the limit of 12% that was set beforehand, as do its trends. It had no case like this one, so this counts as unchecked.", "On 14 measured vertical detachment energies (two thirds of them of metal halides' closed-shell anions), ωB97M-V is off by a mean of 0.13 eV (2.7%), but that is too few to judge. It gave no value for 1 more. Its mean signed error is -2.0%, and its largest is 0.22 eV. Its differences between related molecules are 17% off, and 5 of the 5 that are clearly not zero have the right sign. The other methods' mean errors are PBE0-D3(BJ) 11.1% on 14, r²SCAN-D4 15.0% on 14, B2GP-PLYP-D3(BJ) 5.4% on 14, CCSD(T) 1.2% on 14.", "On 16 measured thresholds of dissociative ionisation (of halomethanes, three hydrides and three carbonyls), ωB97M-V is off by a mean of 0.25 eV (2.1%), which passes the limit of 3% that was set beforehand, as do its trends. It had no case like this one, so this counts as unchecked.", "Vertical affinities and the other thresholds have no check of their own."], "check_of_the_search": "120 of these molecules, of up to 25 atoms, were drawn at random and calculated again from other starts, with twice the search. Of 63 main-group ones, 59 kept their ionisation energies and adiabatic affinity within 0.05 eV (about 0.5% of an ionisation energy), and in 1 a value changed by over 0.2 eV or only one search found the ion. Of 57 with a transition metal, 54 kept their ionisation energies and adiabatic affinity within 0.05 eV (about 0.5% of an ionisation energy), and in none a value changed by over 0.2 eV or only one search found the ion.", "check_in_a_second_code": "Psi4 1.11 repeated ωB97M-V's single points for 56 small molecules drawn at random, from its own first guess and with no search for the electronic state. Of 99 adiabatic ionisation energies and affinities, 88 agree within 0.02 eV (about 0.2% of an ionisation energy, or 1% of an affinity), and 9 differ by over 0.1 eV. In 8 of those Psi4's total energies are the higher, as they would be if it stopped in a higher state. The median difference is 0.3 meV. ", "ionisation": {"vertical_ionisation_energy": {"eV": {"ωB97M-V": 8.52, "PBE0-D3(BJ)": 8.59, "r²SCAN-D4": 8.7, "B2GP-PLYP-D3(BJ)": 8.84, "CCSD(T)": 8.68}, "agreement": "They agree on its sign, and span 0.32 eV (4% of ωB97M-V's).", "of_which_eV": {"spin–orbit": -0.02}}, "adiabatic_ionisation_energy": {"eV": {"ωB97M-V": 8.07, "PBE0-D3(BJ)": 8.21, "r²SCAN-D4": 8.28, "B2GP-PLYP-D3(BJ)": 8.31, "CCSD(T)": 8.19}, "agreement": "They agree on its sign, and span 0.24 eV (3% of ωB97M-V's).", "of_which_eV": {"zero-point": 0.0, "spin–orbit": 0.0}}, "the_ion's_relaxation_from_the_neutral's_structure_in_ωB97M-V_eV": -0.46, "the_orbital_that_is_emptied_in_ωB97M-V": {"percent_on": {"Rh 4d": 78, "Rh 5s": 12, "Si 3p": 6}, "rms_radius_Å": 1.3, "without_that_electron_it_is_a": "doublet"}}, "attachment": {"vertical_electron_affinity": {"eV": {"ωB97M-V": 1.12, "PBE0-D3(BJ)": 1.31, "r²SCAN-D4": 1.42, "B2GP-PLYP-D3(BJ)": 1.18, "CCSD(T)": 1.13}, "agreement": "They agree on its sign, and span 0.30 eV (27% of ωB97M-V's).", "of_which_eV": {"spin–orbit": 0.0}}, "adiabatic_electron_affinity": {"eV": {"ωB97M-V": 1.47, "PBE0-D3(BJ)": 1.68, "r²SCAN-D4": 1.94, "B2GP-PLYP-D3(BJ)": 1.84, "CCSD(T)": 1.61}, "agreement": "They agree on its sign, and span 0.47 eV (32% of ωB97M-V's).", "of_which_eV": {"zero-point": 0.04, "spin–orbit": 0.01}}, "anion's_vertical_detachment_energy": {"eV": {"ωB97M-V": 2.34, "PBE0-D3(BJ)": 2.48, "r²SCAN-D4": 2.54, "B2GP-PLYP-D3(BJ)": 2.41, "CCSD(T)": 2.33}, "agreement": "They agree on its sign, and span 0.21 eV (9% of ωB97M-V's).", "of_which_eV": {"spin–orbit": 0.0}}, "the_ion's_relaxation_from_the_neutral's_structure_in_ωB97M-V_eV": -0.31, "the_extra_electron's_orbital_in_the_relaxed_anion_in_ωB97M-V": {"percent_on": {"C 2p": 30, "Si 3p": 18, "Rh 4d": 17, "O 2p": 13, "Rh 5s": 7, "Si 3s": 6, "beyond the free atoms' filled and partly filled shells": 5}, "rms_radius_Å": 2.3, "without_that_electron_it_is_a": "singlet"}}, "breaking": {"a_threshold_is": "The least energy that an electron has to bring, for two parts at rest in their lowest forms. An ion can appear later than that, since no barrier or rate of breaking is calculated, and attachment happens only at the molecule's resonances, which aren't calculated either. A negative threshold means that the step gives out energy. To break a bond into neutrals or an ion pair, an electron usually has to excite the molecule first, which can take several eV more than the energy given. Only the breaks that are listed were calculated, and another, such as one within a ligand or the loss of H2 or HX, may need less.", "breaks": [{"parts": [{"species": "Rh(CO)3", "name": "tricarbonylrhodium", "spins": {"Rh(CO)3": "doublet", "Rh(CO)3⁺": "singlet", "Rh(CO)3⁻": "singlet"}, "in_ωB97M-V_eV": {"adiabatic ionisation energy": 7.27, "adiabatic electron affinity": 2.15}}, {"species": "SiH3", "name": "silyl radical", "spins": {"SiH3": "doublet", "SiH3⁺": "singlet", "SiH3⁻": "singlet"}, "in_ωB97M-V_eV": {"adiabatic ionisation energy": 7.97, "adiabatic electron affinity": 1.45}}], "thresholds": [{"bond dissociation energy at 0 K": "Rh(SiH3)(CO)3 → Rh(CO)3 + SiH3", "eV": {"ωB97M-V": 2.91, "PBE0-D3(BJ)": 2.78, "r²SCAN-D4": 2.7, "B2GP-PLYP-D3(BJ)": 2.96, "CCSD(T)": 2.93}, "agreement": "They agree on its sign, and span 0.26 eV (9% of ωB97M-V's).", "of_which_eV": {"zero-point": -0.14, "spin–orbit": 0.0}}, {"dissociative ionisation": "e⁻ + Rh(SiH3)(CO)3 → Rh(CO)3⁺ + SiH3 + 2 e⁻", "eV": {"ωB97M-V": 10.19, "PBE0-D3(BJ)": 10.3, "r²SCAN-D4": 10.43, "B2GP-PLYP-D3(BJ)": 10.57, "CCSD(T)": 10.33}, "agreement": "They agree on its sign, and span 0.38 eV (4% of ωB97M-V's).", "of_which_eV": {"zero-point": -0.09, "spin–orbit": 0.0}, "dissociation_energy_of_Rh(SiH3)(CO)3⁺_into_these_in_ωB97M-V_eV": 2.11}, {"dissociative ionisation": "e⁻ + Rh(SiH3)(CO)3 → Rh(CO)3 + SiH3⁺ + 2 e⁻", "eV": {"ωB97M-V": 10.89, "PBE0-D3(BJ)": 11.0, "r²SCAN-D4": 11.05, "B2GP-PLYP-D3(BJ)": 10.97, "CCSD(T)": 11.02}, "agreement": "They agree on its sign, and span 0.16 eV (1% of ωB97M-V's).", "of_which_eV": {"zero-point": -0.12, "spin–orbit": 0.0}, "dissociation_energy_of_Rh(SiH3)(CO)3⁺_into_these_in_ωB97M-V_eV": 2.82}, {"dissociative attachment": "e⁻ + Rh(SiH3)(CO)3 → Rh(CO)3⁻ + SiH3", "eV": {"ωB97M-V": 0.76, "PBE0-D3(BJ)": 0.47, "r²SCAN-D4": 0.18, "B2GP-PLYP-D3(BJ)": 0.26, "CCSD(T)": 0.54}, "agreement": "They agree on its sign, and span 0.58 eV (76% of ωB97M-V's).", "of_which_eV": {"zero-point": -0.16, "spin–orbit": 0.0}, "dissociation_energy_of_Rh(SiH3)(CO)3⁻_into_these_in_ωB97M-V_eV": 2.23}, {"dissociative attachment": "e⁻ + Rh(SiH3)(CO)3 → Rh(CO)3 + SiH3⁻", "eV": {"ωB97M-V": 1.47, "PBE0-D3(BJ)": 1.47, "r²SCAN-D4": 1.43, "B2GP-PLYP-D3(BJ)": 1.71, "CCSD(T)": 1.55}, "agreement": "They agree on its sign, and span 0.28 eV (19% of ωB97M-V's).", "of_which_eV": {"zero-point": -0.19, "spin–orbit": 0.0}, "dissociation_energy_of_Rh(SiH3)(CO)3⁻_into_these_in_ωB97M-V_eV": 2.94}, {"ion pair": "e⁻ + Rh(SiH3)(CO)3 → Rh(CO)3⁻ + SiH3⁺ + e⁻", "eV": {"ωB97M-V": 8.73, "PBE0-D3(BJ)": 8.69, "r²SCAN-D4": 8.52, "B2GP-PLYP-D3(BJ)": 8.27, "CCSD(T)": 8.63}, "agreement": "They agree on its sign, and span 0.46 eV (5% of ωB97M-V's).", "of_which_eV": {"zero-point": -0.13, "spin–orbit": 0.0}}]}, {"parts": [{"species": "Rh(SiH3)(CO)2", "name": "dicarbonyl(silyl)rhodium", "spins": {"Rh(SiH3)(CO)2": "singlet", "Rh(SiH3)(CO)2⁺": "doublet", "Rh(SiH3)(CO)2⁻": "doublet"}, "in_ωB97M-V_eV": {"adiabatic ionisation energy": 7.72, "adiabatic electron affinity": 1.5}}, {"species": "CO", "name": "carbon monoxide", "spins": {"CO": "singlet", "CO⁺": "doublet"}, "in_ωB97M-V_eV": {"adiabatic ionisation energy": 14.21}, "notes": ["No form of CO⁻ was found that holds its electron and lies less than 1 eV above CO, in ωB97X-D3(BJ) and without zero-point energy."]}], "thresholds": [{"bond dissociation energy at 0 K": "Rh(SiH3)(CO)3 → Rh(SiH3)(CO)2 + CO", "eV": {"ωB97M-V": 1.25, "PBE0-D3(BJ)": 1.46, "r²SCAN-D4": 1.53, "B2GP-PLYP-D3(BJ)": 1.37, "CCSD(T)": 1.28}, "agreement": "They agree on its sign, and span 0.28 eV (22% of ωB97M-V's).", "of_which_eV": {"zero-point": -0.08, "spin–orbit": 0.0}}, {"dissociative ionisation": "e⁻ + Rh(SiH3)(CO)3 → Rh(SiH3)(CO)2⁺ + CO + 2 e⁻", "eV": {"ωB97M-V": 8.98, "PBE0-D3(BJ)": 9.34, "r²SCAN-D4": 9.57, "B2GP-PLYP-D3(BJ)": 9.48, "CCSD(T)": 9.24}, "agreement": "They agree on its sign, and span 0.59 eV (7% of ωB97M-V's).", "of_which_eV": {"zero-point": -0.08, "spin–orbit": -0.02}, "dissociation_energy_of_Rh(SiH3)(CO)3⁺_into_these_in_ωB97M-V_eV": 0.91}, {"dissociative ionisation": "e⁻ + Rh(SiH3)(CO)3 → Rh(SiH3)(CO)2 + CO⁺ + 2 e⁻", "eV": {"ωB97M-V": 15.47, "PBE0-D3(BJ)": 15.43, "r²SCAN-D4": 15.36, "B2GP-PLYP-D3(BJ)": 15.4, "CCSD(T)": 15.28}, "agreement": "They agree on its sign, and span 0.19 eV (1% of ωB97M-V's).", "of_which_eV": {"zero-point": -0.08, "spin–orbit": 0.0}, "dissociation_energy_of_Rh(SiH3)(CO)3⁺_into_these_in_ωB97M-V_eV": 7.4}, {"dissociative attachment": "e⁻ + Rh(SiH3)(CO)3 → Rh(SiH3)(CO)2⁻ + CO", "eV": {"ωB97M-V": -0.24, "PBE0-D3(BJ)": -0.22, "r²SCAN-D4": -0.28, "B2GP-PLYP-D3(BJ)": -0.23, "CCSD(T)": -0.29}, "agreement": "They agree on its sign, and span 0.07 eV (29% of ωB97M-V's).", "of_which_eV": {"zero-point": -0.13, "spin–orbit": 0.0}, "dissociation_energy_of_Rh(SiH3)(CO)3⁻_into_these_in_ωB97M-V_eV": 1.23}, {"ion pair": "e⁻ + Rh(SiH3)(CO)3 → Rh(SiH3)(CO)2⁻ + CO⁺ + e⁻", "eV": {"ωB97M-V": 13.97, "PBE0-D3(BJ)": 13.76, "r²SCAN-D4": 13.55, "B2GP-PLYP-D3(BJ)": 13.8, "CCSD(T)": 13.71}, "agreement": "They agree on its sign, and span 0.42 eV (3% of ωB97M-V's).", "of_which_eV": {"zero-point": -0.13, "spin–orbit": 0.0}}]}], "notes": ["In ωB97M-V the lowest dissociative ionisation here is e⁻ + Rh(SiH3)(CO)3 → Rh(SiH3)(CO)2⁺ + CO + 2 e⁻, at 8.98 eV. It's the lowest in the other methods too.", "In ωB97M-V the lowest dissociative attachment here is e⁻ + Rh(SiH3)(CO)3 → Rh(SiH3)(CO)2⁻ + CO, at -0.24 eV. It's the lowest in the other methods too."]}, "structures": [{"species": "Rh(SiH3)(CO)3", "spin": "singlet", "spins_relaxed": ["singlet", "triplet"], "starts_relaxed": {"by the learned potential": 22, "by DFT": 2}, "in_ωB97X-D3(BJ)": {"parts": [{"part": "Rh", "count": 1, "Hirshfeld_charge_e": 0.11}, {"part": "SiH3", "count": 1, "distances_Å": {"Rh–Si": 2.409}, "Hirshfeld_charge_e": -0.12}, {"part": "CO", "count": 2, "distances_Å": {"Rh–C": 1.92}, "Hirshfeld_charge_e": 0.01}, {"part": "CO", "count": 1, "distances_Å": {"Rh–C": 1.958}, "Hirshfeld_charge_e": 0.0}], "angles_degrees": {"C–Rh–C": [98, 163], "C–Rh–Si": [81, 83, 179]}, "zero_point_energy_eV": 1.351, "atoms_Å": "Rh 0.000 0.000 0.000; Si -0.248 1.613 -1.772; H -1.532 1.386 -2.491; H 0.839 1.502 -2.783; H -0.256 3.032 -1.324; C 0.244 -1.164 -1.507; O 0.385 -1.828 -2.414; C -0.269 1.543 1.105; O -0.428 2.464 1.745; C 0.205 -1.327 1.425; O 0.328 -2.096 2.246"}}, {"species": "Rh(SiH3)(CO)3⁺", "spin": "doublet", "⟨S²⟩_in_ωB97M-V": 0.75, "starts_relaxed": {"by the learned potential": 21, "by DFT": 3}, "in_ωB97X-D3(BJ)": {"parts": [{"part": "Rh", "count": 1, "Hirshfeld_charge_e": 0.36, "Hirshfeld_spin": 0.73}, {"part": "SiH3", "count": 1, "distances_Å": {"Rh–Si": 2.364}, "Hirshfeld_charge_e": 0.19, "Hirshfeld_spin": 0.06}, {"part": "CO", "count": 1, "distances_Å": {"Rh–C": 2.031}, "Hirshfeld_charge_e": 0.15, "Hirshfeld_spin": 0.09}, {"part": "CO", "count": 2, "distances_Å": {"Rh–C": 1.99}, "Hirshfeld_charge_e": 0.15, "Hirshfeld_spin": 0.06}], "angles_degrees": {"C–Rh–C": [96, 165], "C–Rh–Si": [85, 97]}, "zero_point_energy_eV": 1.346, "atoms_Å": "Rh 0.000 0.000 0.000; Si -2.111 0.933 -0.513; H -2.161 1.072 -1.982; H -3.102 -0.029 0.010; H -2.163 2.242 0.168; C 1.140 1.484 -0.790; O 1.659 2.359 -1.261; C -0.249 0.839 1.787; O -0.375 1.339 2.783; C -0.222 -1.024 -1.692; O -0.330 -1.574 -2.662"}}, {"species": "Rh(SiH3)(CO)3⁻", "spin": "doublet", "⟨S²⟩_in_ωB97M-V": 0.76, "starts_relaxed": {"by the learned potential": 18, "by DFT": 3}, "in_ωB97X-D3(BJ)": {"parts": [{"part": "Rh", "count": 1, "Hirshfeld_charge_e": 0.02, "Hirshfeld_spin": 0.4}, {"part": "SiH3", "count": 1, "distances_Å": {"Rh–Si": 2.323}, "Hirshfeld_charge_e": -0.28, "Hirshfeld_spin": 0.17}, {"part": "CO", "count": 3, "distances_Å": {"Rh–C": 1.911}, "Hirshfeld_charge_e": -0.25, "Hirshfeld_spin": 0.14}], "angles_degrees": {"C–Rh–C": [120], "C–Rh–Si": [91]}, "zero_point_energy_eV": 1.31, "atoms_Å": "Rh 0.000 0.000 0.000; Si -0.847 -2.042 -0.714; H -1.596 -2.832 0.323; H -1.826 -1.975 -1.853; H 0.173 -3.029 -1.211; C -0.826 0.904 -1.467; O -1.368 1.339 -2.387; C 1.792 -0.640 -0.167; O 2.825 -1.133 -0.308; C -0.917 -0.161 1.668; O -1.511 -0.370 2.635"}}], "run_times": ["search over shapes, conformers and spins, with the learned potential OrbMol-v2, 2 runs (9 to 11 atoms): 19 to 30 s each on 4 vCPUs (AMD EPYC).", "ωB97X-D3(BJ) relaxations of a neutral species, with its vibrations, and its single points in four functionals and with spin–orbit coupling, and its ions at that structure, its Hartree–Fock orbitals and its dipole in small fields, in PySCF, 3 runs (7 to 11 atoms): 674 to 1,635 s each on 8 vCPUs (AMD EPYC).", "CCSD(T) in a quadruple-zeta basis, in PySCF, 12 runs (7 to 11 atoms): 339 to 8,263 s each on 32 vCPUs (AMD EPYC, Intel Xeon).", "search over the ions' shapes, conformers and spins, with the learned potential OrbMol-v2, 4 runs (4 to 11 atoms): 14 to 43 s each on 4 vCPUs (AMD EPYC).", "ωB97X-D3(BJ) relaxations of a cation, with its vibrations, and its single points in four functionals and with spin–orbit coupling, in PySCF, 3 runs (7 to 11 atoms): 638 to 1,774 s each on 8 vCPUs (AMD EPYC, Intel Xeon).", "ωB97X-D3(BJ) relaxations of an anion, with its vibrations, and its single points in four functionals and with spin–orbit coupling, in PySCF, 3 runs (7 to 11 atoms): 781 to 1,485 s each on 8 vCPUs (AMD EPYC, Intel Xeon).", "ωB97X-D3(BJ) relaxations of a neutral species, with its vibrations, and its single points in four functionals and with spin–orbit coupling, and its ions at that structure, its Hartree–Fock orbitals and its dipole in small fields, in PySCF, 2 runs (2 to 4 atoms): 21 to 38 s each on 4 vCPUs (AMD EPYC, Intel Xeon).", "CCSD(T) in a quadruple-zeta basis, in PySCF, 5 runs (2 to 4 atoms): 7 to 25 s each on 4 vCPUs (AMD EPYC).", "ωB97X-D3(BJ) relaxations of a cation, with its vibrations, and its single points in four functionals and with spin–orbit coupling, in PySCF, 2 runs (2 to 4 atoms): 26 to 35 s each on 4 vCPUs (AMD EPYC).", "ωB97X-D3(BJ) relaxations of an anion, with its vibrations, and its single points in four functionals and with spin–orbit coupling, in PySCF (4 atoms): 55 s on 4 vCPUs (AMD EPYC).", "CCSD(T) in a quadruple-zeta basis, in PySCF, 6 runs (9 atoms): 428 to 5,576 s each on 16 vCPUs (AMD EPYC, Intel Xeon).", "ωB97X-D3(BJ) relaxations of an anion, in PySCF (2 atoms): 14 s on 4 vCPUs (AMD EPYC)."]}